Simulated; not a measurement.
{"formula": "Ba4Co3NbO12", "space_group": "P1", "property": "electric field gradients and quadrupole couplings", "method": {"name": "r²SCAN+U (U = 2.3 eV on Co)", "program": "dft", "known_error": "In our tests on 74 crystals, none a known magnet or with a U, 83 quadrupole couplings lay typically 10% from the measured ones, but small ones can be far off, and in four salts with nearly degenerate d orbitals Fe's Mössbauer splittings were mostly 1.6 to 3 times too large."}, "notes": ["The gradients are for atoms at rest. Vzz is the tensor's principal value of largest size. A coupling is the size of eQVzz/h, for the isotope's tabulated quadrupole moment Q (Stone, IAEA, INDC(NDS)-0833, 2021). A site's number counts its element's sites in the structure's order.", "The gradients are those of the magnetic state, whose order, uneven filling of the orbitals or slight distortion can give a site a gradient or an asymmetry that the structure's symmetry forbids. Where it makes a site's atoms differ, the largest is given. An NQR line leaves out the hyperfine field of that order, which would split it.", "The remaining notes are on the crystal's structure and ground state.", "In our tests on oxides, the gap in r²SCAN with a U missed measured ones by 0.5 eV on average, and was about as often too wide as too narrow.", "r²SCAN+U can choose the wrong magnetic order, or give one to a crystal that really has none.", "With a U, an order of the d orbitals can distort a crystal far more than it really does."], "caution": "Some of these results are doubtful; see the notes after them.", "structure": {"cell": {"a": 5.66, "b": 5.664, "c": 9.822, "alpha": 73.47, "beta": 89.92, "gamma": 60.08}, "sites": [["Ba", "1a", 0, 0, 0], ["Ba", "1a", 0.1548, 0.6912, 0.4669], ["Ba", "1a", 0.5828, 0.8343, 0.7511], ["Ba", "1a", 0.7429, 0.517, 0.2251], ["Co", "1a", 0.2805, 0.4366, 0.847], ["Co", "1a", 0.3731, 0.2558, 0.1128], ["Co", "1a", 0.461, 0.0816, 0.377], ["Nb", "1a", 0.8696, 0.261, 0.6086], ["O", "1a", 0.0349, 0.4954, 0.9772], ["O", "1a", 0.0762, 0.8477, 0.734], ["O", "1a", 0.0808, 0.3484, 0.7368], ["O", "1a", 0.1596, 0.1786, 0.4912], ["O", "1a", 0.2703, 0.0256, 0.2412], ["O", "1a", 0.2714, 0.4618, 0.2393], ["O", "1a", 0.4698, 0.4933, 0.9791], ["O", "1a", 0.472, 0.0557, 0.9826], ["O", "1a", 0.5708, 0.3488, 0.7377], ["O", "1a", 0.6618, 0.1775, 0.4924], ["O", "1a", 0.6634, 0.673, 0.4939], ["O", "1a", 0.7105, 0.0233, 0.2427]], "relaxed_in": "r²SCAN+U (U = 2.3 eV on Co)", "starting_structure": "a guess, made by putting other elements into another crystal's structure, and relaxing or resizing it with learned potentials"}, "values": {"sites": {"Ba1": {"Vzz_1e21_V_per_m2": 5.06, "asymmetry": 0.09, "isotope": "137Ba", "quadrupole_coupling_size_MHz": 28.9, "highest_NQR_line_MHz": 14.5}, "Ba2": {"Vzz_1e21_V_per_m2": 4.23, "asymmetry": 0.23, "isotope": "137Ba", "quadrupole_coupling_size_MHz": 24.1, "highest_NQR_line_MHz": 12.2}, "Ba3": {"Vzz_1e21_V_per_m2": 4.67, "asymmetry": 0.14, "isotope": "137Ba", "quadrupole_coupling_size_MHz": 26.6, "highest_NQR_line_MHz": 13.4}, "Ba4": {"Vzz_1e21_V_per_m2": 9.64, "asymmetry": 0.22, "isotope": "137Ba", "quadrupole_coupling_size_MHz": 55.0, "highest_NQR_line_MHz": 27.7}, "Co1": {"Vzz_1e21_V_per_m2": -15.4, "asymmetry": 0.06, "isotope": "59Co", "quadrupole_coupling_size_MHz": 157, "highest_NQR_line_MHz": 33.6}, "Co2": {"Vzz_1e21_V_per_m2": -13.5, "asymmetry": 0.35, "isotope": "59Co", "quadrupole_coupling_size_MHz": 137, "highest_NQR_line_MHz": 29.1}, "Co3": {"Vzz_1e21_V_per_m2": 0.46, "asymmetry": 0.57, "isotope": "59Co", "quadrupole_coupling_size_MHz": 4.68, "highest_NQR_line_MHz": 0.969}, "Nb": {"Vzz_1e21_V_per_m2": 2.9, "asymmetry": 0.94, "Vzz_axis": "along c", "isotope": "93Nb", "quadrupole_coupling_size_MHz": 22.4, "highest_NQR_line_MHz": 3.46}, "O1": {"Vzz_1e21_V_per_m2": -10.6, "asymmetry": 0.48, "isotope": "17O", "quadrupole_coupling_size_MHz": 6.55, "highest_NQR_line_MHz": 1.89}, "O2": {"Vzz_1e21_V_per_m2": 7.6, "asymmetry": 0.06, "isotope": "17O", "quadrupole_coupling_size_MHz": 4.7, "highest_NQR_line_MHz": 1.41}, "O3": {"Vzz_1e21_V_per_m2": 8.6, "asymmetry": 0.31, "isotope": "17O", "quadrupole_coupling_size_MHz": 5.32, "highest_NQR_line_MHz": 1.57}, "O4": {"Vzz_1e21_V_per_m2": 5.19, "asymmetry": 0.17, "isotope": "17O", "quadrupole_coupling_size_MHz": 3.21, "highest_NQR_line_MHz": 0.958}, "O5": {"Vzz_1e21_V_per_m2": -9.59, "asymmetry": 0.34, "isotope": "17O", "quadrupole_coupling_size_MHz": 5.93, "highest_NQR_line_MHz": 1.74}, "O6": {"Vzz_1e21_V_per_m2": -7.84, "asymmetry": 0.39, "isotope": "17O", "quadrupole_coupling_size_MHz": 4.86, "highest_NQR_line_MHz": 1.42}, "O7": {"Vzz_1e21_V_per_m2": -10.5, "asymmetry": 0.41, "isotope": "17O", "quadrupole_coupling_size_MHz": 6.51, "highest_NQR_line_MHz": 1.89}, "O8": {"Vzz_1e21_V_per_m2": -9.67, "asymmetry": 0.34, "isotope": "17O", "quadrupole_coupling_size_MHz": 5.98, "highest_NQR_line_MHz": 1.76}, "O9": {"Vzz_1e21_V_per_m2": 8.39, "asymmetry": 0.34, "isotope": "17O", "quadrupole_coupling_size_MHz": 5.19, "highest_NQR_line_MHz": 1.52}, "O10": {"Vzz_1e21_V_per_m2": 5.31, "asymmetry": 0.17, "isotope": "17O", "quadrupole_coupling_size_MHz": 3.29, "highest_NQR_line_MHz": 0.981}, "O11": {"Vzz_1e21_V_per_m2": 5.56, "asymmetry": 0.11, "isotope": "17O", "quadrupole_coupling_size_MHz": 3.44, "highest_NQR_line_MHz": 1.03}, "O12": {"Vzz_1e21_V_per_m2": -10.7, "asymmetry": 0.26, "isotope": "17O", "quadrupole_coupling_size_MHz": 6.65, "highest_NQR_line_MHz": 1.97}}}, "ground_state": {"method": "r²SCAN+U", "program": "dft", "energy_above_hull_meV_per_atom": 0, "magnetic_order": "antiferromagnetic"}, "notes_on_the_results": {"notes": ["By Löwdin's projections, Nb's d orbitals hold 3.14 electrons, and dxy + dx²−y² − (dxz + dyz)/2 − dz² is +0.02, with z along the axis of Vzz. These counts move charge from anions to cations, so they compare only between sites with like neighbours, and to about 0.03 electron. A positive imbalance makes Vzz more positive, but uneven p orbitals, which aren't counted, often outweigh it.", "Where the asymmetry is near 1, Vzz's sign and axis say little.", "The remaining notes are on the crystal's structure and ground state.", "The crystal's structure is within 0.1 Å of space group R3m.", "The crystal's relaxation began in space group R-3m with 20 atoms in the primitive cell, and didn't keep that symmetry.", "The electrons with a U may settle in several states, and this is the lowest that a search found in this cell."]}, "run_times": {"this_property": ["r²SCAN+U single point with electric field gradients (40 atoms, 84 k-points, spin-polarised): 9.0 min on 16 vCPUs (AMD EPYC).", "r²SCAN+U single point (40 atoms, 84 k-points, spin-polarised): 10 min on 16 vCPUs (AMD EPYC).", "Together these used 5.1 vCPU-hours."]}}